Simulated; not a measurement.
{"formula": "CsDyCdSe3", "space_group": "Cmcm", "property": "relaxed structure and ground state", "method": {"name": "BEEF-vdW", "program": "VASP 6.6.1", "in_general": "The crystal is relaxed with density functional theory in VASP, a plane-wave PAW code, using BEEF-vdW, a nonlocal van der Waals functional that was trained on molecules, solids and surfaces, with spin. DFT starts from a learned potential's guess (PET-MAD or PET-OMat) where that lies near the starting structure, and from the starting structure too where the guess goes far. A few collinear magnetic orders are tried wherever a moment survives, and the relaxation keeps the starting symmetry unless such an order lowers it. All this is at 0 K, for perfectly ordered crystals, without zero-point energy, spin–orbit coupling or a Hubbard U. VASP gives the energies, forces and stresses, and our own optimiser moves the atoms and the cell, with the stress corrected for the finite cutoff.", "caveats": ["Holding 4f in the core can leave false steps in formation energy against La and Lu, which keep it in the valence. We haven't measured them in BEEF-vdW. A frozen 4f shell overstates the lanthanides' contraction. In our r²SCAN tests against measured cells, insulators' volumes were typically 2% too large with Pr or Nd and 1 to 2% too small with Dy to Tm, against 0.5% too large with Y, La or Lu.", "Our PAW files hold the 4f electrons of Dy in the core, as those of a trivalent ion, so its 4f moments and levels are left out unless a method treats that shell by name."]}, "notes": ["Dy is calculated as trivalent, with its 4f electrons held in the core, so their moment and levels are left out.", "Holding 4f in the core can leave false steps in formation energy against La and Lu, which keep it in the valence. We haven't measured them in BEEF-vdW. A frozen 4f shell overstates the lanthanides' contraction. In our r²SCAN tests against measured cells, insulators' volumes were typically 2% too large with Pr or Nd and 1 to 2% too small with Dy to Tm, against 0.5% too large with Y, La or Lu."], "values": {"volume_Å3_per_atom": 33.39, "density_g_per_cm3": 5.34, "formation_energy_eV_per_atom": -1.387, "band_gap_eV": 2.12, "least_direct_gap_eV": 2.12, "magnetic_order_without_4f_moments": "none"}, "structure": {"cell": {"a": 4.325, "b": 16.443, "c": 11.268}, "sites": [["Cs", "4c", 0, 0.2567, 0.25], ["Dy", "4a", 0, 0, 0], ["Cd", "4c", 0, 0.5408, 0.25], ["Se", "4c", 0, 0.9407, 0.25], ["Se", "8f", 0, 0.3831, 0.5442]], "relaxed_in": "BEEF-vdW", "starting_structure": "a measured one from the Crystallography Open Database", "before_relaxation": {"space_group": "Cmcm", "cell": {"a": 4.242, "b": 15.827, "c": 11.083}, "sites": [["Cs", "4c", 0, 0.2574, 0.25], ["Dy", "4a", 0, 0, 0], ["Cd", "4c", 0, 0.5417, 0.25], ["Se", "4c", 0, 0.9402, 0.25], ["Se", "8f", 0, 0.3798, 0.5453]]}}, "measured": ["Measured at 153 K: a = 4.242 Å, b = 15.827 Å and c = 11.083 Å (Mitchell et al., Inorganic Chemistry, 2003; COD 4313794). The relaxed volume is 7.7% larger. In the measured cell, the relaxed fractional coordinates put every atom within 0.06 Å of its measured place."], "notes_on_the_results": {"notes": ["Relaxed CsDyCdSe₃: space group Cmcm, 12 atoms in the primitive cell, 33.39 Å³ per atom, 5.34 g/cm³", "Neighbours: Cs has 8 Se (2 at 3.72, 2 at 3.91 and 4 at 3.92 Å). Dy has 6 Se (4 at 2.94 and 2 at 2.98 Å) [DySe₆ octahedron, angles 85 to 95°]. Cd has 4 Se (2 at 2.63 and 2 at 2.72 Å) [CdSe₄ tetrahedron, angles 105 to 123°]. Se1 has 2 Cd at 2.72 Å, 2 Dy at 2.98 Å and 2 Cs at 3.72 Å. Se2 has 1 Cd at 2.63 Å, 2 Dy at 2.94 Å and 3 Cs (1 at 3.91 and 2 at 3.92 Å). The shortest Dy–Cd distance is 3.61 Å.", "Formation energy: −1.387 eV per atom, from bcc Cs (space group Im-3m), hcp Dy (space group P6_3/mmc), hcp Cd (space group P6_3/mmc) and trigonal Se (space group P3_121).", "Magnetism: no moments survive from a start with parallel spins. Dy's 4f moment is left out, since its 4f electrons are held in the core.", "Band gap (BEEF-vdW): 2.12 eV, direct, at Γ."]}, "run_times": {"this_calculation": ["VASP, BEEF-vdW single point, 2 runs (12 atoms): 69 s (20 k-points, spin-polarised, light settings) and 2.5 min (81 k-points) on 16 vCPUs.", "The learned potential PET-OMat, finite-difference Hessian to precondition DFT's relaxation (12 atoms): 9 s on 4 vCPUs (Intel Xeon).", "VASP, BEEF-vdW relaxation (12 atoms, 20 k-points, 3 steps): 3.8 min on 16 vCPUs (AMD EPYC).", "VASP, BEEF-vdW single point with band energies (12 atoms, 24 k-points, bands at 53 k-points): 3.2 min on 16 vCPUs (AMD EPYC).", "Together these used 2.9 vCPU-hours."]}}